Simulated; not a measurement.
{"formula": "Ca2Cu4AuAs3", "space_group": "P-4m2", "property": "Mössbauer parameters", "of": {"nucleus": "197Au"}, "method": {"name": "r²SCAN", "program": "dft", "known_error": "Those of linear gold(I) were 11 to 38% too small, and those of square-planar gold(III) up to 1.9 mm/s off, most of all where the measured one is near zero."}, "notes": ["Spin–orbit coupling is left out, which can move the gradients at and beside Au. In our tests it moved some heavy elements' by next to nothing, and Bi's in Bi₂Se₃ by over half.", "The line was fitted to shifts from −1.47 to +2.45 mm/s, so one outside that range may be further off."], "values": {"sites": {"Au": {"isomer_shift_mm_per_s": null, "quadrupole_splitting_mm_per_s": 1.13, "Vzz_1e21_V_per_m2": 10.7, "asymmetry": 0, "Vzz_axis": "along c"}}}, "structure": {"cell": {"a": 4.134, "c": 10.348}, "sites": [["Ca", "2g", 0, 0.5, 0.2434], ["Cu", "1a", 0, 0, 0], ["Cu", "1b", 0.5, 0.5, 0], ["Cu", "2g", 0, 0.5, 0.6417], ["Au", "1c", 0.5, 0.5, 0.5], ["As", "1d", 0, 0, 0.5], ["As", "2g", 0, 0.5, 0.8661]], "relaxed_in": "r²SCAN", "starting_structure": "a calculated one from the Alexandria database"}, "ground_state": {"method": "r²SCAN", "program": "dft", "energy_above_hull_meV_per_atom": 48, "magnetic_order": "none"}, "notes_on_the_results": {"notes": ["The parameters are for atoms at rest. Velocities are for the γ ray of 77.3 keV. The splitting has the sign of eQVzz, for the ground level's tabulated quadrupole moment Q of +547 mb (Stone, IAEA, INDC(NDS)-0833, 2021).", "At Au the isomer shift comes out as +3.23 mm/s.", "At Au, a coarser mesh of k-points changes the quadrupole splitting by 0.11 mm/s.", "By Löwdin's projections in the DFT code, Au's d orbitals hold 9.72 electrons, and dxy + dx²−y² − (dxz + dyz)/2 − dz² is −0.01, with z along the axis of Vzz. These counts move charge from anions to cations, so they compare only between sites with like neighbours, and to about 0.03 electron. A positive imbalance makes Vzz more positive, but uneven p orbitals, which aren't counted, often outweigh it.", "The isomer shift is against a source in Pt, from the density at the nucleus by a straight line that is fitted to the measured shifts of 12 sites. It misses those by nearly a fifth of their range, so the shift isn't given as a value."]}, "run_times": {"this_property": ["r²SCAN single point with electric field gradients (10 atoms, 2,250 k-points): 90 s on 4 vCPUs (Intel Xeon).", "r²SCAN single point with electric field gradients on a coarser k-mesh as a check (10 atoms, 1,014 k-points): 54 s on 4 vCPUs (Intel Xeon).", "r²SCAN single point (10 atoms, 486 k-points): 75 s on 4 vCPUs (Intel Xeon).", "Together these used 15 vCPU-minutes."]}}